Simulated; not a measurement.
{"formula": "Ag5Te3", "space_group": "I4/mcm", "property": "band gap", "method": {"name": "HSE06, without phonons or spin–orbit coupling, but for the values that name the coupling", "program": "dft", "known_error": "In our tests HSE06 closed several narrow gaps, of up to 0.3 eV, and an optical one of 0.75 eV. A zero can also be false where the real crystal has a lower symmetry."}, "notes": ["The calculation keeps the crystal's symmetry, so it could miss a gap that needs orbitals or charges to order, or atoms to pair."], "structure": {"cell": {"a": 10.612, "c": 6.923}, "sites": [["Ag", "4d", 0, 0.5, 0], ["Ag", "16j", 0.2738, 0, 0.25], ["Te", "4a", 0, 0, 0.25], ["Te", "8h", 0.1944, 0.6944, 0]], "relaxed_in": "r²SCAN+rVV10", "starting_structure": "a calculated one from the Alexandria database"}, "values": {"band_gap_eV": 0.0, "band_gap_with_spin_orbit_eV": 0.0}, "ground_state": {"method": "r²SCAN+rVV10", "program": "dft", "energy_above_hull_meV_per_atom": 64, "band_gap_eV": 0.0, "band_gap_with_spin_orbit_eV": 0.0, "magnetic_order": "none"}, "notes_on_the_results": {"notes": ["When HSE06 is made self-consistent with spin–orbit coupling, there is still no gap."]}, "run_times": {"this_property": ["HSE06 single point with band energies (16 atoms, 45 k-points, bands at 7 k-points): 72 s on 16 vCPUs (AMD EPYC).", "HSE06 single point (16 atoms, 45 k-points): 28 s on 16 vCPUs (AMD EPYC 9R45).", "r²SCAN+SOC single point with band energies (16 atoms, 96 k-points, with a search for the band edges over many further k-points): 23 s on 16 vCPUs (AMD EPYC).", "HSE06+SOC single point with band energies (16 atoms, 45 k-points, bands at 3 k-points): 14 min on 8 vCPUs (Intel Xeon).", "r²SCAN single point, 2 runs (16 atoms): 14 s (32 k-points) and 47 s (256 k-points) on 4 vCPUs (Intel Xeon).", "r²SCAN single point with band energies (16 atoms, 108 k-points, bands at 81 k-points): 15 s on 16 vCPUs (AMD EPYC).", "Together these used 2.5 vCPU-hours."]}}